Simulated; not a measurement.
{"formula": "NbNi", "space_group": "R-3m", "property": "orbital make-up of the electronic states", "method": {"name": "r²SCAN, with Löwdin's projections of the states", "program": "our DFT code", "known_error": "In our tests on 61 crystals, our DFT code and VASP agreed within 0.05 eV on a centre and 1 point on a share nine times in ten, but another choice of orbitals often changes a share by 10 to 60% of itself, and typically moves a centre by 0.1 eV, or by 0.3 for an early metal's d and 0.7 for a metal's p."}, "notes": ["Our DFT code projects the states on free atoms' orbitals, made orthogonal by Löwdin's method, and our own script averages over energy, so counts and shares are approximate.", "A shell's centre is the mean energy of the middle 80% of its filled states, over all its element's atoms, and its marks are the means around their 10% and 90% points. Its count includes its share of the bonds, so a formally empty shell has one too.", "Energies are from the Fermi level, and states are counted down to −12 eV, or −17 for Nb 4d. A shell may have gaps between its marks, so its centre is a mean and needn't be a level. Weight in a distant band can pull a mark far out, and the centre too.", "Densities of states are of both spins, and are converged to about 5%, except beside narrow peaks and in dips. Those at the Fermi level are averaged over about 0.1 eV, so beside a steep edge they take in its tail.", "The rest of the states lies in shells that aren't named, such as most elements' outer s, or in no orbital, as between the atoms. Most metals' empty p shells aren't projected on, so their neighbours' counts and shares take in part of that weight.", "The remaining notes are on the crystal's structure and ground state.", "r²SCAN can give a metal moments that are too large, or that the real one lacks, and can choose the wrong order."], "caution": "The crystal's structure or ground state is in some doubt; see the notes after the results.", "values": {"filled_shells": {"Nb 4d": {"electrons_per_atom": 4.3, "centre_eV": -2.36, "lower_mark_eV": -4.5, "upper_mark_eV": -0.4}, "Ni 3d": {"electrons_per_atom": 8.7, "centre_eV": -2.41, "lower_mark_eV": -3.9, "upper_mark_eV": -0.9}}, "states_at_the_fermi_level_per_eV_per_atom": 0.88, "mean_states_per_eV_per_atom_in_ranges_from_the_fermi_level": {"−1.5 to 0 eV": 1.22, "−0.3 to 0 eV": 0.98, "0 to 0.3 eV": 0.92, "0 to 1.5 eV": 0.86}, "shares_at_the_fermi_level_percent": {"Nb 4d": 53, "Ni 3d": 38, "the rest": 9}, "states_at_the_fermi_level_per_eV_per_atom_of_its_element": {"Nb 4d": 0.93, "Ni 3d": 0.67}}, "structure": {"cell": {"a": 4.876, "c": 53.11}, "sites": [["Nb", "3a", 0, 0, 0], ["Nb", "6c", 0, 0, 0.0842], ["Nb", "6c", 0, 0, 0.1725], ["Nb", "6c", 0, 0, 0.2246], ["Nb", "6c", 0, 0, 0.2737], ["Nb", "6c", 0, 0, 0.327], ["Nb", "6c", 0, 0, 0.4182], ["Ni", "3b", 0, 0, 0.5], ["Ni", "18h", 0.1641, 0.8359, 0.6269], ["Ni", "18h", 0.1669, 0.8331, 0.1293]], "relaxed_in": "r²SCAN", "starting_structure": "a calculated one from the Materials Project"}, "ground_state": {"method": "r²SCAN", "program": "our DFT code", "energy_above_hull_meV_per_atom": 11, "magnetic_order": "ferromagnetic", "kind_of_order_is_decided_in_this_method": false}, "notes_on_the_results": {"notes": ["Within 1.5 eV of the Fermi level the density of states, per eV and atom and averaged over about 0.1 eV, is highest (2.09) at the lower end of that range. Within 1.5 eV of the Fermi level it is lowest (0.63) at +1.30 eV.", "The remaining notes are on the crystal's structure and ground state.", "The magnetic order is undecided, since the lowest states are too close to rank with confidence."]}, "run_times": {"this_property": ["Our DFT code, r²SCAN single point with density of states (26 atoms, 9×9×9 k-mesh, 16×16×16 k-mesh for the density of states, spin-polarised): 24 min on 16 vCPUs (Intel Xeon)."]}}